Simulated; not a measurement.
{"formula": "TaCl4", "space_group": "C2/m", "property": "formation and cohesive energy", "units": {"formation energy": "eV per atom", "cohesive energy": "eV per atom"}, "notes": ["The measured volume is a single paper's, mostly at room temperature, and other papers' can differ from it by 1 or 2%.", "These energies are for 0 K, without zero-point motion, and without spin–orbit coupling unless their method names it.", "The starting structure is a measured one from the Crystallography Open Database, with 10 atoms in the primitive cell.", "A method without structure_from relaxed the crystal itself. Its time sums all of its runs on this crystal, with any search of magnetic orders. A method with structure_from starts from that ground state, whose runs its time leaves out, and so does one with relaxed_again_from, which then relaxes the crystal by its own method. Runs on elements and free atoms, which many crystals share, are mostly left out too. Machines differ, so like runs' times can differ severalfold. K-points are counted before symmetry."], "caution": "Some of these results are doubtful; see the notes after them.", "calculated": {"learned potentials": [{"method": "MACE-MPA-0 (a learned potential that was trained on PBE), at its own relaxed structure and not DFT's", "program": "UPET 0.3.1; MACE 0.3.16; ASE 3.30", "qualified_as": {"formation energy": "in space group Immm"}, "values": {"formation energy": -1.297}, "vCPU_hours": 0.48, "longest_run": "The learned potentials MACE-MPA-0, PET-MAD, PET-OMat and PET-OMATPES, relaxation in each (36 atoms): 79 s on 4 vCPUs (AMD EPYC)", "time_is_shared_with": ["PET-MAD", "PET-OMATPES", "PET-OMat"]}, {"method": "PET-MAD (a learned potential that was trained on r²SCAN), at its own relaxed structure and not DFT's", "program": "UPET 0.3.1; MACE 0.3.16; ASE 3.30", "values": {"formation energy": -1.567}, "vCPU_hours": 0.48, "longest_run": "The learned potentials MACE-MPA-0, PET-MAD, PET-OMat and PET-OMATPES, relaxation in each (36 atoms): 79 s on 4 vCPUs (AMD EPYC)", "time_is_shared_with": ["PET-OMATPES", "PET-OMat", "MACE-MPA-0"]}, {"method": "PET-OMat (a learned potential that was trained on PBE), at its own relaxed structure and not DFT's", "program": "UPET 0.3.1; MACE 0.3.16; ASE 3.30", "values": {"formation energy": -1.298}, "vCPU_hours": 0.48, "longest_run": "The learned potentials MACE-MPA-0, PET-MAD, PET-OMat and PET-OMATPES, relaxation in each (36 atoms): 79 s on 4 vCPUs (AMD EPYC)", "time_is_shared_with": ["PET-MAD", "PET-OMATPES", "MACE-MPA-0"]}, {"method": "PET-OMATPES (a learned potential that was trained on r²SCAN), at its own relaxed structure and not DFT's", "program": "UPET 0.3.1; MACE 0.3.16; ASE 3.30", "values": {"formation energy": -1.557}, "vCPU_hours": 0.48, "longest_run": "The learned potentials MACE-MPA-0, PET-MAD, PET-OMat and PET-OMATPES, relaxation in each (36 atoms): 79 s on 4 vCPUs (AMD EPYC)", "time_is_shared_with": ["PET-MAD", "PET-OMat", "MACE-MPA-0"]}], "the local density approximation": [{"method": "LDA", "program": "our DFT code", "notes": ["Its PAW files were made for PBE, and in tests two programs' LDA formation energies typically differed by 0.01 eV per atom, and by 0.02 in oxides."], "values": {"formation energy": -1.55}, "volume_above_measured_percent": -8.3, "vCPU_hours": 0.13, "longest_run": "Our DFT code, LDA relaxation (10 atoms, 45 k-points, 9 steps): 12 s on 4 vCPUs (Intel Xeon)"}], "GGAs": [{"method": "BLYP", "program": "our DFT code", "caution": "Some of these results are doubtful; see the notes after them.", "values": {"formation energy": -1.403}, "volume_above_measured_percent": 204.6, "vCPU_hours": 0.21, "longest_run": "Our DFT code, BLYP relaxation (10 atoms, 45 k-points, 28 steps): 86 s on 4 vCPUs (Intel Xeon)"}, {"method": "PBE", "program": "VASP 6.6.1", "caution": "Some of these results are doubtful; see the notes after them.", "values": {"formation energy": -1.353}, "volume_above_measured_percent": 28.0}, {"method": "PBE", "program": "our DFT code", "caution": "Some of these results are doubtful; see the notes after them.", "values": {"formation energy": -1.364}, "volume_above_measured_percent": 28.5, "vCPU_hours": 0.13, "longest_run": "Our DFT code, PBE relaxation (10 atoms, 45 k-points, 12 steps): 21 s on 4 vCPUs (Intel Xeon)", "notes_on_the_results": {"notes": ["Its relaxed structure has space group Immm."]}}, {"method": "PBEsol", "program": "our DFT code", "values": {"formation energy": -1.391}, "volume_above_measured_percent": 9.1, "vCPU_hours": 0.088, "longest_run": "Our DFT code, PBEsol relaxation (10 atoms, 45 k-points, 10 steps): 15 s on 4 vCPUs (Intel Xeon)"}, {"method": "PBEsol", "program": "VASP 6.6.1", "values": {"formation energy": -1.381}, "volume_above_measured_percent": 8.9}, {"method": "revPBE", "program": "our DFT code", "caution": "Some of these results are doubtful; see the notes after them.", "values": {"formation energy": -1.288}, "volume_above_measured_percent": 68.7, "vCPU_hours": 0.092, "longest_run": "Our DFT code, revPBE relaxation (10 atoms, 45 k-points, 17 steps): 33 s on 4 vCPUs (Intel Xeon)", "notes_on_the_results": {"notes": ["Its relaxed structure has space group Immm."]}}, {"method": "RPBE", "program": "our DFT code", "caution": "Some of these results are doubtful; see the notes after them.", "values": {"formation energy": -1.297}, "volume_above_measured_percent": 47.0, "vCPU_hours": 0.099, "longest_run": "Our DFT code, RPBE relaxation (10 atoms, 45 k-points, 14 steps): 25 s on 4 vCPUs (Intel Xeon)", "notes_on_the_results": {"notes": ["Its relaxed structure has space group Immm."]}}], "GGAs with dispersion forces": [{"method": "BEEF-vdW", "program": "VASP 6.6.1", "values": {"formation energy": -1.436}, "volume_above_measured_percent": 11.7}, {"method": "optB86b-vdW", "program": "VASP 6.6.1", "values": {"formation energy": -1.527}, "volume_above_measured_percent": -0.9}, {"method": "optB88-vdW", "program": "VASP 6.6.1", "values": {"formation energy": -1.569}, "volume_above_measured_percent": -0.4}, {"method": "PBE+D3", "program": "our DFT code", "values": {"formation energy": -1.429}, "volume_above_measured_percent": 0.5, "vCPU_hours": 0.1, "longest_run": "Our DFT code, PBE+D3 relaxation (10 atoms, 180 k-points, 2 steps): 13 s on 16 vCPUs (Intel Xeon)"}, {"method": "rev-vdW-DF2", "program": "VASP 6.6.1", "values": {"formation energy": -1.488}, "volume_above_measured_percent": -0.6}, {"method": "revPBE+D3", "program": "our DFT code", "values": {"formation energy": -1.408}, "volume_above_measured_percent": -2.3, "vCPU_hours": 0.11, "longest_run": "Our DFT code, revPBE+D3 relaxation (10 atoms, 45 k-points, 9 steps): 14 s on 4 vCPUs (Intel Xeon)"}, {"method": "rVV10", "program": "VASP 6.6.1", "values": {"formation energy": -1.513}, "volume_above_measured_percent": -0.7}, {"method": "vdW-DF-cx", "program": "VASP 6.6.1", "values": {"formation energy": -1.477}, "volume_above_measured_percent": 1.6}, {"method": "vdW-DF2", "program": "VASP 6.6.1", "values": {"formation energy": -1.579}, "volume_above_measured_percent": 7.4}, {"method": "vdW-DF3-opt2", "program": "VASP 6.6.1", "values": {"formation energy": -1.519}, "volume_above_measured_percent": -2.6}, {"method": "BEEF-vdW, with its ensemble's spread", "program": "VASP 6.6.1", "relaxed_again_from": "r²SCAN+rVV10", "uncertainty_of_the_calculation": {"formation energy": 0.19}, "values": {"formation energy": -1.436}}], "meta-GGAs": [{"method": "LAK", "program": "VASP 6.6.1", "values": {"formation energy": -1.66}, "volume_above_measured_percent": 1.4}, {"method": "MS2", "program": "VASP 6.6.1", "values": {"formation energy": -1.373}, "volume_above_measured_percent": 11.9}, {"method": "revTPSS", "program": "VASP 6.6.1", "notes": ["In our tests this functional took one or more elements, which it isn't run on, to energies that seem too low by over 0.1 eV per atom. A compound could do the same."], "caution": "Some of these results are doubtful; see the notes after them.", "values": {"formation energy": -1.315}, "volume_above_measured_percent": 46.0}, {"method": "r²SCAN", "program": "our DFT code", "values": {"formation energy": -1.566, "cohesive energy": 4.2}, "volume_above_measured_percent": 6.6, "vCPU_hours": 0.11, "longest_run": "Our DFT code, r²SCAN relaxation (10 atoms, 45 k-points, 9 steps): 19 s on 4 vCPUs (Intel Xeon)"}, {"method": "r²SCAN", "program": "VASP 6.6.1", "values": {"formation energy": -1.559, "cohesive energy": 4.16}, "volume_above_measured_percent": 6.4}, {"method": "r²SCAN", "program": "ABINIT 10.8.3", "values": {"formation energy": -1.56}, "volume_above_measured_percent": 6.9}, {"method": "r²SCAN+D3", "program": "our DFT code", "values": {"formation energy": -1.609}, "volume_above_measured_percent": -0.3, "vCPU_hours": 0.076, "longest_run": "Our DFT code, r²SCAN+D3 relaxation (10 atoms, 45 k-points, 8 steps): 15 s on 4 vCPUs (Intel Xeon)"}, {"method": "r²SCAN+D4", "program": "our DFT code", "values": {"formation energy": -1.62}, "volume_above_measured_percent": 1.7, "vCPU_hours": 0.11, "longest_run": "Our DFT code, r²SCAN+D4 relaxation (10 atoms, 45 k-points, 9 steps): 17 s on 4 vCPUs (Intel Xeon)"}, {"method": "r²SCAN+rVV10", "program": "our DFT code", "values": {"formation energy": -1.629, "cohesive energy": 4.35}, "volume_above_measured_percent": -1.5, "vCPU_hours": 0.15, "longest_run": "Our DFT code, r²SCAN+rVV10 single point (10 atoms, 45 k-points, spin-polarised): 11 s on 4 vCPUs (AMD EPYC)"}, {"method": "r²SCAN-L", "program": "VASP 6.6.1", "notes": ["In our tests this functional took one or more elements, which it isn't run on, to energies that seem too low by over 0.1 eV per atom. A compound could do the same."], "values": {"formation energy": -1.518}, "volume_above_measured_percent": 4.6}, {"method": "SCAN", "program": "VASP 6.6.1", "values": {"formation energy": -1.533}, "volume_above_measured_percent": 3.6}, {"method": "r²SCAN+rVV10, corrected for spin–orbit coupling", "program": "our DFT code", "structure_from": "r²SCAN+rVV10", "spin_orbit_shift_from": {"formation energy": "r²SCAN+rVV10+SOC in our DFT code", "cohesive energy": "r²SCAN+rVV10+SOC in our DFT code"}, "values": {"formation energy": -1.626, "cohesive energy": 4.23}, "vCPU_hours": 0.04, "longest_run": "Our DFT code, r²SCAN+rVV10+SOC single point with band energies (10 atoms, 3×3×3 k-mesh, bands at 12 k-points): 9 s on 16 vCPUs (AMD EPYC)"}, {"method": "r²SCAN, corrected for spin–orbit coupling", "program": "our DFT code", "structure_from": "r²SCAN", "spin_orbit_shift_from": {"formation energy": "r²SCAN+SOC in our DFT code", "cohesive energy": "r²SCAN+SOC in our DFT code"}, "values": {"formation energy": -1.564, "cohesive energy": 4.08}, "vCPU_hours": 0.036, "longest_run": "Our DFT code, r²SCAN+SOC single point with band energies (10 atoms, 3×3×3 k-mesh, bands at 13 k-points): 8 s on 16 vCPUs (AMD EPYC)"}], "hybrid functionals": [{"method": "B3LYP", "program": "our DFT code", "caution": "Some of these results are doubtful; see the notes after them.", "values": {"formation energy": -1.493}, "volume_above_measured_percent": 155.9, "vCPU_hours": 1.7, "longest_run": "Our DFT code, B3LYP relaxation (10 atoms, 3×3×3 k-mesh, 22 steps): 4.4 min on 16 vCPUs (Intel Xeon)"}, {"method": "HSE06", "program": "our DFT code", "caution": "Some of these results are doubtful; see the notes after them.", "values": {"formation energy": -1.447}, "volume_above_measured_percent": 24.8, "vCPU_hours": 0.67, "longest_run": "Our DFT code, HSE06 relaxation (10 atoms, 3×3×3 k-mesh, 11 steps): 43 s on 16 vCPUs (Intel Xeon)"}, {"method": "HSE06", "program": "VASP 6.6.1", "caution": "Some of these results are doubtful; see the notes after them.", "values": {"formation energy": -1.427}, "volume_above_measured_percent": 27.0}, {"method": "HSE06+D3", "program": "our DFT code", "values": {"formation energy": -1.481}, "volume_above_measured_percent": -3.1, "vCPU_hours": 0.57, "longest_run": "Our DFT code, HSE06+D3 relaxation (10 atoms, 3×3×3 k-mesh, 8 steps): 53 s on 16 vCPUs (Intel Xeon)"}, {"method": "HSEsol", "program": "our DFT code", "values": {"formation energy": -1.474}, "volume_above_measured_percent": 9.6, "vCPU_hours": 1.9, "longest_run": "Our DFT code, HSEsol relaxation (10 atoms, 3×3×3 k-mesh, 8 steps): 5.2 min on 16 vCPUs (Intel Xeon)"}, {"method": "PBE0", "program": "our DFT code", "caution": "Some of these results are doubtful; see the notes after them.", "values": {"formation energy": -1.456}, "volume_above_measured_percent": 24.9, "vCPU_hours": 1.1, "longest_run": "Our DFT code, PBE0 relaxation (10 atoms, 3×3×3 k-mesh, 12 steps): 2.5 min on 16 vCPUs (Intel Xeon)"}, {"method": "r²SCAN0", "program": "our DFT code", "values": {"formation energy": -1.596}, "volume_above_measured_percent": 6.7, "vCPU_hours": 0.5, "longest_run": "Our DFT code, r²SCAN0 relaxation (10 atoms, 3×3×3 k-mesh, 6 steps): 51 s on 16 vCPUs (Intel Xeon)"}, {"method": "r²SCANh", "program": "our DFT code", "values": {"formation energy": -1.578}, "volume_above_measured_percent": 6.7, "vCPU_hours": 0.62, "longest_run": "Our DFT code, r²SCANh relaxation (10 atoms, 3×3×3 k-mesh, 7 steps): 71 s on 16 vCPUs (Intel Xeon)"}, {"method": "HSE06, corrected for spin–orbit coupling", "program": "our DFT code", "structure_from": "HSE06", "spin_orbit_shift_from": {"formation energy": "r²SCAN+SOC in our DFT code"}, "caution": "Some of these results are doubtful; see the notes after them.", "values": {"formation energy": -1.444}, "vCPU_hours": 0.56, "longest_run": "Our DFT code, HSE06+SOC single point with band energies (10 atoms, 16 k-points, bands at 2 k-points): 2.0 min on 16 vCPUs (Intel Xeon)"}], "the RPA": [{"method": "RPA", "program": "VASP 6.6.1", "structure_from": "r²SCAN+rVV10", "uncertainty_of_the_calculation": {"formation energy": 0.03, "cohesive energy": 0.07}, "notes": ["The RPA's orbitals, r²SCAN's and not PBEsol's, were chosen here partly because they matched measured energies and volumes slightly better, in tests that may have included this crystal."], "values": {"formation energy": -1.46, "cohesive energy": 4.0}}], "quantum Monte Carlo and coupled clusters": [{"method": "diffusion Monte Carlo", "program": "QMCPACK 4.4.0; Quantum ESPRESSO 7.5", "structure_from": "r²SCAN+rVV10", "uncertainty_of_the_calculation": {"cohesive energy": 0.07}, "notes": ["Spin–orbit coupling, which is left out, lowers the free atoms by about 0.12 eV per atom, by measured or calculated levels, so the cohesive energy of TaCl₄ is too high by up to about that much, here and in a functional alike."], "values": {"cohesive energy": 4.16}, "notes_on_the_results": {"notes": ["In our tests, compounds of Nb, Mo, Rh, Pd, W and Pt were bound too weakly, by up to 1.5 eV for each such atom, and some compounds of Ta may be too, so the cohesive energy of TaCl₄ may be up to 0.30 eV per atom too low, beyond its error."]}}]}, "without_a_value": [{"methods": ["AM05 in VASP"], "why": "It ran, and gave no value of this that we count. Its report says: Elemental Cl couldn't be calculated in AM05, so there is no formation energy."}, {"methods": ["OFR2 in VASP"], "why": "Our set-up doesn't run it."}, {"methods": ["AFQMC on cohesion"], "why": "Our set-up doesn't run it: AFQMC isn't set up for Ta, for want of an atomic dataset with which its Hartree–Fock and RPA parts are known to be sound."}], "notes_on_the_results": {"notes_on_several_methods": [{"methods": ["BLYP", "PBE in VASP 6.6.1", "revTPSS", "B3LYP", "HSE06 in our DFT code", "PBE0", "HSE06, corrected for spin–orbit coupling"], "note": "Its relaxed structure has space group Immm, to within 0.1 Å."}, {"methods": ["BLYP", "PBE", "revPBE", "RPBE", "revTPSS", "B3LYP", "HSE06", "PBE0", "HSE06, corrected for spin–orbit coupling"], "note": "Its layers, chains or molecules are all but unbound in this functional, so its volume probably depends on where the relaxation stopped."}]}}